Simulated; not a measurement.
{"material": "amorphous SiO₂/largely crystalline HfO₂ with an oxide layer of 50% Be and 50% Ti", "family": "dipole layers between amorphous silica and largely crystalline hafnia", "design": {"dopant": "Ti", "codopant": "Be", "share": 50}, "added_cations_1e14_per_cm2": {"Be": 3.63, "Ti": 3.63}, "method": "Learned potentials made this structure. NEP89 quenched the two films, and PET-MAD relaxed them, and then, with every mass set to 25 u, melted the middle of the stack at 5000 K, held it at 3200 K for 4.5 ps, cooled it to 1400 K in 9 ps and then to 100 K, and relaxed it. r²SCAN at 500 eV (PAW, Γ point, dipole correction) then relaxed it for up to 12 steps, towards 0.12 eV/Å. Atoms tagged 0 stayed where the potentials put them, and those tagged 2 moved as one body. The undoped stacks' and crystalline oxides' values were calculated beforehand in the DFT code, with the same PAW files. A threshold shift is the vacuum step of a blank, which is the same stack with a layer of HfO₂, less this stack's.", "check_against_measurements": "This method missed its check: for six elements, differences between mean shifts were 0.32 V off, where 0.25 was allowed and predicting no change gives 0.44. That supports a large change's direction, and not its size. The other quantities are unchecked. No measured shift was compared for Be. Measured with Ti alone, in other stacks: about +0.25 V for 1 nm of its oxide (Maeng et al., Applied Physics Letters 96, 082905, 2010).", "limits": "There is no silicon channel, gate metal or fixed charge, and the layer was put at the interface by hand. The potentials have no explicit long-range electrostatics. PET-MAD's energies favour large dipoles more than r²SCAN's do, so it probably exaggerates differences between layers. The slab's free faces can set its gap. The melt's height is fixed by an assumed volume for each oxide, which the added thickness mostly repeats.", "note": "This is one small glass. Its step scatters from glass to glass by 0.6 to 1.2 V, depending on the layer, so only the mean of many is a prediction. A state's shares are as the DFT code divides it among the atoms, and another division would give other shares.", "zero_of_the_shifts": "The blank only adds HfO₂ to HfO₂, which should shift nothing, yet its vacuum step lies 0.26 ± 0.05 V from that of the stack with no layer, for an unknown cause. So the zero of these shifts is unsure by about that much, and those from the blank were mostly more negative than the measured ones.", "threshold_shift_of_all_cells_V": {"mean": 0.081, "standard_error": 0.068, "cells": 128, "mean_from_the_stack_with_no_layer": 0.345}, "r2SCAN": {"vacuum_step_hafnia_less_silica_eV": -1.908, "slab_gap_eV": 2.505, "highest_filled_state_shares": {"Si": 0.02, "O": 0.95, "Hf": 0.02, "Be": 0.0, "Ti": 0.0}, "lowest_empty_state_shares": {"Si": 0.0, "O": 0.19, "Hf": 0.03, "Be": 0.0, "Ti": 0.78}, "threshold_shift_V": 0.4, "largest_force_left_eV_per_angstrom": 0.065, "dopants": {"Be": {"effective_coordination_number": 3.41, "oxygen_bond_angstrom": 1.624, "share_of_its_oxygens_on_Si": 0.58, "share_of_its_oxygens_on_Hf": 0.58}, "Ti": {"effective_coordination_number": 4.27, "oxygen_bond_angstrom": 1.856, "share_of_its_oxygens_on_Si": 0.31, "share_of_its_oxygens_on_Hf": 0.69}}, "Si_O_Si_bridges": 42, "oxygens_on_one_Si": 14, "O_O_bonds": 0}, "structure_from_the_learned_potentials": {"cell_angstrom": [10.5, 10.5, 28.0], "elements": "Si O O O O O O Si O Si O O Si O Si Si O O O O O O O Si O Si Si Si O Si O O Si O Si O O O Si Si O O O O O O Si Si O O O O O O Si Si O O O O O Si Si O O O O Si O Si O Si O Hf Hf O Hf Hf Hf O O Hf Hf O O Hf Hf O Hf O O O O O O O Hf O Hf Hf O O O Hf O O O O O O Hf O O Hf O O O Hf O O O Hf O O O Hf O Hf O O O O O O O Hf Hf O Hf Hf O O O O Be O O Ti O Be Be O Ti O Ti O O O O Be O O O Ti", "tags": "00010101010100010110011010101001110000010110100111100011001011001011111012222121222122121121212221111221221122111111122222211221112121211221211111111111111111111111", "positions_angstrom": [[4.192, 7.309, 6.153], [10.113, 2.678, 6.829], [5.676, 0.878, 5.031], [4.096, 4.247, 11.787], [7.445, 2.252, 6.536], [3.194, 5.986, 13.843], [2.158, 2.069, 6.307], [5.066, 8.549, 11.808], [2.629, 6.923, 5.925], [2.962, 2.903, 14.949], [1.363, 6.406, 8.253], [2.457, 5.742, 10.601], [7.486, 5.762, 8.487], [6.693, 7.176, 8.374], [5.198, 10.013, 5.85], [8.477, 0.332, 9.729], [8.448, 8.192, 6.286], [7.695, 5.052, 9.902], [8.863, 6.846, 11.373], [10.499, 6.681, 5.886], [5.989, 3.708, 5.163], [3.893, 3.59, 9.343], [0.59, 7.535, 10.679], [3.377, 1.341, 7.103], [9.677, 8.976, 12.46], [1.363, 6.176, 6.626], [10.27, 0.002, 12.282], [5.959, 2.256, 5.913], [5.174, 10.102, 12.152], [1.162, 3.162, 6.989], [6.44, 9.789, 6.871], [8.558, 4.387, 12.275], [1.005, 6.216, 9.858], [9.786, 0.363, 10.755], [8.837, 1.728, 7.134], [5.156, 6.067, 5.793], [8.263, 9.516, 8.689], [6.666, 4.734, 7.533], [5.213, 7.354, 8.991], [1.011, 4.431, 16.259], [4.788, 8.552, 5.247], [5.204, 1.912, 11.646], [4.896, 5.93, 9.718], [4.737, 2.256, 7.013], [7.165, 0.539, 10.632], [1.644, 3.34, 8.544], [6.424, 5.077, 5.939], [6.39, 0.754, 12.071], [7.172, 2.077, 12.98], [3.28, 2.382, 13.483], [7.93, 3.161, 15.197], [8.926, 6.031, 7.804], [8.643, 1.626, 8.741], [3.774, 10.405, 6.519], [3.838, 2.624, 11.979], [8.889, 5.285, 10.973], [4.245, 7.67, 7.75], [7.83, 5.786, 5.438], [5.118, 8.424, 10.178], [1.404, 4.589, 6.302], [10.189, 4.054, 17.194], [10.228, 7.394, 12.24], [8.938, 6.659, 6.293], [8.978, 0.225, 6.521], [1.372, 10.219, 12.562], [2.813, 1.052, 8.6], [10.373, 5.073, 10.255], [2.689, 2.47, 9.421], [2.566, 2.2, 11.006], [3.854, 4.884, 10.31], [3.532, 8.058, 12.276], [8.029, 9.513, 7.079], [7.872, 6.878, 19.026], [9.525, 1.562, 22.542], [4.277, 9.395, 21.442], [0.778, 7.956, 22.966], [6.026, 1.56, 22.543], [0.929, 7.945, 16.946], [9.525, 6.811, 22.541], [6.098, 4.478, 17.362], [2.527, 8.279, 21.149], [7.775, 9.398, 21.445], [2.526, 6.808, 22.538], [4.239, 4.414, 19.19], [0.773, 5.516, 22.908], [0.776, 4.145, 21.44], [9.572, 5.711, 18.784], [7.771, 5.518, 22.915], [2.376, 0.37, 18.86], [0.705, 9.827, 19.412], [7.777, 2.71, 22.969], [5.983, 1.985, 17.278], [6.026, 3.031, 21.153], [2.942, 7.019, 17.269], [7.777, 7.96, 22.969], [4.275, 7.956, 22.967], [7.774, 4.148, 21.443], [3.651, 9.901, 14.493], [8.123, 1.089, 14.644], [5.96, 0.549, 18.799], [5.291, 9.89, 17.16], [2.526, 3.028, 21.148], [4.274, 2.707, 22.967], [7.866, 8.27, 13.522], [7.771, 0.269, 22.917], [9.514, 0.309, 20.958], [2.501, 9.445, 17.453], [3.391, 1.79, 16.093], [0.778, 2.707, 22.966], [2.522, 0.304, 20.956], [2.569, 5.771, 18.882], [7.674, 9.654, 18.916], [3.988, 4.077, 15.457], [4.405, 3.283, 17.472], [0.749, 4.383, 19.415], [0.787, 1.715, 18.445], [8.022, 4.322, 19.06], [0.776, 9.395, 21.441], [9.525, 8.283, 21.154], [6.021, 0.308, 20.957], [0.773, 0.266, 22.91], [4.276, 4.146, 21.44], [2.523, 5.554, 20.956], [4.032, 1.667, 18.766], [5.894, 4.819, 13.825], [6.026, 6.808, 22.542], [6.02, 5.557, 20.955], [6.093, 5.902, 18.826], [1.4, 3.346, 15.116], [7.461, 10.247, 13.095], [4.276, 0.265, 22.913], [9.859, 9.331, 17.308], [6.027, 8.281, 21.154], [4.282, 9.626, 19.361], [9.514, 5.558, 20.956], [7.765, 2.992, 17.401], [9.522, 0.402, 18.594], [9.526, 3.032, 21.154], [2.526, 1.559, 22.54], [8.003, 8.246, 17.342], [4.276, 5.514, 22.912], [8.771, 1.251, 16.697], [7.808, 1.667, 18.99], [4.293, 6.959, 19.305], [4.423, 5.132, 14.28], [7.701, 8.774, 15.43], [1.063, 5.934, 15.73], [2.395, 9.076, 13.536], [9.388, 6.985, 13.691], [2.749, 6.63, 12.46], [1.771, 6.6, 14.454], [9.463, 6.859, 17.074], [4.217, 8.271, 17.926], [1.261, 7.021, 12.923], [7.324, 3.845, 13.539], [2.187, 4.127, 17.46], [6.067, 0.847, 14.942], [9.78, 0.926, 13.516], [6.192, 7.696, 12.59], [0.797, 3.274, 18.325], [0.858, 6.878, 18.766], [5.927, 7.455, 17.47], [1.616, 8.248, 15.013], [4.645, 0.33, 15.703]]}, "structure_after_r2SCAN": {"cell_angstrom": [10.5, 10.5, 28.0], "elements": "Si O O O O O O Si O Si O O Si O Si Si O O O O O O O Si O Si Si Si O Si O O Si O Si O O O Si Si O O O O O O Si Si O O O O O O Si Si O O O O O Si Si O O O O Si O Si O Si O Hf Hf O Hf Hf Hf O O Hf Hf O O Hf Hf O Hf O O O O O O O Hf O Hf Hf O O O Hf O O O O O O Hf O O Hf O O O Hf O O O Hf O O O Hf O Hf O O O O O O O Hf Hf O Hf Hf O O O O Be O O Ti O Be Be O Ti O Ti O O O O Be O O O Ti", "tags": "00010101010100010110011010101001110000010110100111100011001011001011111012222121222122121121212221111221221122111111122222211221112121211221211111111111111111111111", "positions_angstrom": [[4.192, 7.309, 6.153], [10.113, 2.678, 6.829], [5.676, 0.878, 5.031], [4.044, 4.205, 11.788], [7.445, 2.252, 6.536], [3.189, 5.997, 13.661], [2.158, 2.069, 6.307], [5.009, 8.578, 11.734], [2.629, 6.923, 5.925], [2.918, 2.844, 14.774], [1.363, 6.406, 8.253], [2.455, 5.772, 10.62], [7.486, 5.762, 8.487], [6.693, 7.176, 8.374], [5.198, 10.013, 5.85], [8.447, 0.33, 9.692], [8.448, 8.192, 6.286], [7.698, 5.009, 9.881], [8.835, 6.813, 11.301], [10.499, 6.681, 5.886], [5.989, 3.708, 5.163], [3.884, 3.603, 9.337], [0.537, 7.557, 10.597], [3.377, 1.341, 7.103], [9.663, 8.966, 12.377], [1.363, 6.176, 6.626], [10.245, -0.004, 12.207], [5.959, 2.256, 5.913], [5.099, 10.13, 12.084], [1.162, 3.162, 6.989], [6.44, 9.789, 6.871], [8.654, 4.337, 12.227], [0.994, 6.229, 9.832], [9.743, 0.378, 10.711], [8.837, 1.728, 7.134], [5.156, 6.067, 5.793], [8.263, 9.516, 8.689], [6.666, 4.734, 7.533], [5.213, 7.354, 8.991], [0.975, 4.418, 15.992], [4.788, 8.552, 5.247], [5.181, 1.914, 11.469], [4.89, 5.95, 9.766], [4.737, 2.256, 7.013], [7.081, 0.511, 10.494], [1.644, 3.34, 8.544], [6.424, 5.077, 5.939], [6.342, 0.752, 11.928], [7.168, 2.047, 12.799], [3.307, 2.198, 13.38], [7.919, 3.099, 15.036], [8.926, 6.031, 7.804], [8.643, 1.626, 8.741], [3.774, 10.405, 6.519], [3.818, 2.567, 11.892], [8.91, 5.244, 10.925], [4.245, 7.67, 7.75], [7.83, 5.786, 5.438], [5.142, 8.477, 10.118], [1.404, 4.589, 6.302], [10.159, 4.056, 16.934], [10.19, 7.384, 12.16], [8.938, 6.659, 6.293], [8.978, 0.225, 6.521], [1.355, 10.238, 12.425], [2.813, 1.052, 8.6], [10.4, 5.06, 10.226], [2.684, 2.47, 9.399], [2.51, 2.195, 10.969], [3.85, 4.881, 10.318], [3.464, 8.059, 12.099], [8.029, 9.513, 7.079], [7.872, 6.929, 18.762], [9.532, 1.611, 22.242], [4.284, 9.444, 21.141], [0.785, 8.005, 22.666], [6.032, 1.609, 22.243], [0.904, 7.991, 16.714], [9.532, 6.86, 22.241], [6.096, 4.508, 17.086], [2.534, 8.327, 20.849], [7.781, 9.447, 21.144], [2.533, 6.857, 22.238], [4.236, 4.458, 18.902], [0.779, 5.564, 22.608], [0.783, 4.193, 21.14], [9.563, 5.751, 18.495], [7.778, 5.567, 22.615], [2.39, 0.42, 18.556], [0.745, 9.856, 19.115], [7.784, 2.759, 22.668], [5.991, 2.009, 17.012], [6.033, 3.079, 20.853], [2.936, 7.048, 16.992], [7.784, 8.008, 22.669], [4.282, 8.005, 22.667], [7.781, 4.197, 21.143], [3.636, 9.801, 14.337], [8.049, 0.97, 14.508], [5.969, 0.594, 18.527], [5.327, 9.914, 16.898], [2.533, 3.077, 20.848], [4.28, 2.756, 22.667], [7.829, 8.289, 13.382], [7.778, 0.318, 22.617], [9.521, 0.358, 20.658], [2.532, 9.484, 17.166], [3.302, 1.766, 15.963], [0.785, 2.755, 22.666], [2.528, 0.353, 20.656], [2.569, 5.803, 18.583], [7.688, 9.685, 18.682], [3.968, 4.021, 15.201], [4.419, 3.297, 17.22], [0.747, 4.428, 19.126], [0.788, 1.76, 18.192], [7.995, 4.386, 18.798], [0.783, 9.443, 21.14], [9.531, 8.332, 20.853], [6.028, 0.356, 20.657], [0.779, 0.314, 22.61], [4.282, 4.194, 21.14], [2.529, 5.603, 20.656], [4.074, 1.701, 18.538], [5.919, 4.8, 13.651], [6.033, 6.857, 22.242], [6.027, 5.606, 20.655], [6.104, 5.94, 18.529], [1.366, 3.328, 14.853], [7.433, 10.226, 12.879], [4.283, 0.314, 22.612], [9.862, 9.363, 17.084], [6.034, 8.33, 20.854], [4.285, 9.654, 19.067], [9.52, 5.607, 20.656], [7.761, 3.018, 17.164], [9.534, 0.453, 18.345], [9.532, 3.081, 20.853], [2.533, 1.608, 22.24], [8.005, 8.32, 17.11], [4.282, 5.563, 22.611], [8.763, 1.24, 16.521], [7.798, 1.712, 18.767], [4.303, 6.996, 19.006], [4.411, 5.096, 14.023], [7.766, 9.084, 15.229], [1.041, 5.925, 15.51], [2.357, 9.051, 13.353], [9.33, 7.006, 13.616], [2.686, 6.595, 12.258], [1.787, 6.578, 14.278], [9.432, 6.912, 16.798], [4.231, 8.302, 17.632], [1.213, 6.978, 12.794], [7.334, 3.787, 13.397], [2.159, 4.122, 17.185], [5.944, 0.902, 14.66], [9.75, 0.877, 13.465], [6.103, 7.714, 12.551], [0.8, 3.307, 18.055], [0.847, 6.903, 18.498], [5.949, 7.478, 17.156], [1.575, 8.245, 14.814], [4.576, 0.331, 15.479]]}, "run_times": ["melt and quench of 2 cells with the learned potential PET-MAD, 64 runs (164 atoms): 2,217 to 6,527 s each on 4 vCPUs (AMD EPYC, Intel Xeon).", "r²SCAN relaxation, 128 runs (164 atoms): 104 to 839 s each on 16 vCPUs (AMD EPYC, Intel Xeon).", "HSE06 single point, 4 runs (164 atoms): 380 to 562 s each on 16 vCPUs (AMD EPYC)."]}